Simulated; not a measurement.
{"formula": "AgGaCl4", "space_group": "P-42c", "property": "spin–orbit splittings at the band edges", "method": {"name": "r²SCAN with spin–orbit coupling", "program": "dft", "known_error": "In our tests on 11 semiconductors with no atom heavier than tellurium, r²SCAN's split-off energies were typically 5% under the measured ones (in Carrier and Wei, arXiv:cond-mat/0403409), while its gaps are usually too narrow, and its spin splittings have had only one test against measurement (Sakano et al., arXiv:1205.3005)."}, "notes": ["The bands, and so the gap, were made self-consistent with spin–orbit coupling, with no atom moved.", "The remaining notes are on the crystal's structure and ground state.", "r²SCAN+rVV10 puts Cu's and Ag's filled d levels too high, so such a compound's gap is typically 1 to 2 eV too narrow, and can close."], "structure": {"cell": {"a": 5.471, "c": 11.029}, "sites": [["Ag", "2e", 0, 0, 0], ["Ga", "2b", 0.5, 0, 0.25], ["Cl", "8n", 0.2479, 0.282, 0.6378]], "relaxed_in": "r²SCAN+rVV10", "starting_structure": "a guess, made by putting other elements into another crystal's structure, and relaxing or resizing it with learned potentials"}, "values": {"r²SCAN_gap_without_the_coupling_eV": 3.6, "r²SCAN_gap_with_the_coupling_eV": 3.51, "valence_top_at": "M", "conduction_bottom_at": "Γ", "valence_spin_splitting_meV": 0, "valence_spin_splitting_coefficient_α_eV_Å": 0.05, "conduction_spin_splitting_meV": 0, "conduction_spin_splitting_coefficient_α_eV_Å": "under 0.05"}, "ground_state": {"method": "r²SCAN+rVV10", "program": "dft", "energy_above_hull_meV_per_atom": 25, "magnetic_order": "none"}, "notes_on_the_results": {"notes": ["Without the coupling, neither edge is a threefold level that lies clear of the other bands, so no split-off energy is given.", "Spins at the valence edge: the band's two branches lie within 1 meV of each other. Near M they part by 2αk, with a linear coefficient α of 0.05 eV Å across [0 0 1] and next to nothing along it. The spins turn the opposite way to k as k goes round the point, in Dresselhaus's pattern. Their component along any one axis makes up at most 50% of their squared length, with each direction of k weighted by its splitting squared. Rashba's pattern makes up 0% of the spins' squared length, with the same weights.", "Spins at the conduction edge: the band's two branches lie within 1 meV of each other. Near Γ they have no splitting that is linear in k, or one with a coefficient under 0.05 eV Å.", "The remaining notes are on the crystal's structure and ground state.", "The crystal lies 25 meV per atom above another structure of this formula, one built by analogy with a form of LiGaCl₄, in space group P2_1/c."]}, "run_times": {"this_property": ["r²SCAN single point, 2 runs (12 atoms): 14 s (32 k-points) and 26 s (128 k-points) on 4 vCPUs (Intel Xeon).", "r²SCAN single point with band energies, 2 runs (12 atoms, 32 k-points): 16 s (bands at 13 k-points) and 42 s (bands at 43 k-points) on 4 vCPUs (Intel Xeon).", "r²SCAN+SOC single point with band energies (12 atoms, 32 k-points, with a search for the band edges over many further k-points): 54 s on 16 vCPUs (Intel Xeon).", "Together these used 21 vCPU-minutes."]}}